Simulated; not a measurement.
{"formula": "ZrRuSi", "space_group": "P-62m", "property": "plasma frequency and Fermi velocity", "method": {"name": "r²SCAN", "program": "The DFT code and BoltzTraP2 26.3.1", "known_error": "In our tests on 28 metals, its plasma frequencies missed the measured ones by 13% in the median and were mostly too high, most of all in the magnets Fe and FeSn, at 1.7 and 2.6 times the measured."}, "notes": ["BoltzTraP2 interpolated the bands from 312 irreducible k-points. The sums over the Fermi surface are at 300 K, without spin–orbit coupling. The plasma frequency is Drude's, unscreened. All electrons are taken to have one mean free path λ, which isn't calculated. Correlations that make electrons heavier are left out.", "The remaining notes are on the crystal's structure and ground state.", "A real form can lie above another if it is made at high pressure or temperature. DFT can also misrank two forms, as r²SCAN puts rutile above anatase, and hcp Co above bcc."], "values": {"plasma_frequency_eV": 4.06, "rms_fermi_velocity_1e5_m_per_s": 4.92, "resistivity_times_mean_free_path_1e-16_ohm_m2": 15.4, "lowest_plasma_frequency_eV": 2.12, "highest_plasma_frequency_eV": 6.36, "resistivity_times_mean_free_path_along_best_axis_1e-16_ohm_m2": 6.75, "resistivity_times_mean_free_path_along_worst_axis_1e-16_ohm_m2": 42.5}, "structure": {"cell": {"a": 6.676, "c": 3.701}, "sites": [["Zr", "3f", 0.4146, 0, 0], ["Ru", "3g", 0.7558, 0, 0.5], ["Si", "1a", 0, 0, 0], ["Si", "2d", "1/3", "2/3", 0.5]], "relaxed_in": "r²SCAN", "starting_structure": "a measured one from the Crystallography Open Database"}, "ground_state": {"method": "r²SCAN", "program": "dft", "energy_above_hull_meV_per_atom": 10, "magnetic_order": "none"}, "notes_on_the_results": {"notes": ["The plasma frequency is 2.12 eV in the ab plane and 6.36 along c, with a root mean square of 4.06.", "The resistivity times λ is 42.5 × 10⁻¹⁶ Ω m² in the ab plane and 6.75 along c, with a harmonic mean of 15.4.", "The remaining notes are on the crystal's structure and ground state.", "The crystal lies 10 meV per atom above another structure of this formula, one built by analogy with a form of HfRuSi, in space group Ima2."]}, "run_times": {"this_property": ["r²SCAN single point with band energies, 2 runs (9 atoms, 396 k-points): 11 s (bands at 56 k-points) and 17 s (bands at 140 k-points) on 4 vCPUs (AMD EPYC).", "r²SCAN single point with band energies, 3 runs (9 atoms, 396 k-points): from 11 s to 13 s (both of those: bands at 320 k-points) on 16 vCPUs (AMD EPYC), summing to 36 s.", "BoltzTraP2, band interpolation and Boltzmann transport, 3 runs (9 atoms, 5 bands): from 4 s (56 irreducible k-points) to 5 s (312 irreducible k-points) on 4 vCPUs (AMD EPYC), summing to 13 s.", "Together these used 12 vCPU-minutes."]}}